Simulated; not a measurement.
{"formula": "Ba3Zn2As4", "space_group": "C2/m", "property": "surface energy and work function", "of": {"face": "(0 0 1)", "termination": "Ba, with As at 0.64 Å beneath it as cut"}, "method": {"name": "r²SCAN+rVV10 on a slab", "program": "dft", "known_error": "In our r²SCAN tests, work functions were 0.2 eV too low on average and up to 0.7 (37 faces of 16 crystals), and five elements' mean surface energies within 21% of measurement; compounds' are untested."}, "notes": ["The surface stress is rough: in our test on one face of a metal, it went from 0.8 to 1.9 N/m with the mesh and the thickness.", "The cut breaks 15.9 Ba–As (3.39 to 3.57 Å) and 2.7 As–As (2.47 Å) bonds per nm², for the two new faces together.", "The slab is bare and stoichiometric. A learned potential (PET-OMat) chose its cut and starting positions, from which r²SCAN+rVV10 relaxed it. A reconstruction may have been missed, and no other thickness was tried."], "caution": "The crystal's structure or ground state is in some doubt; see the notes after the results.", "structure": {"cell": {"a": 16.849, "b": 4.467, "c": 7.201, "beta": 113.36}, "sites": [["Ba", "2a", 0, 0, 0], ["Ba", "4i", 0.1444, 0, 0.5835], ["Zn", "4i", 0.3297, 0, 0.0395], ["As", "4i", 0.2062, 0, 0.1625], ["As", "4i", 0.4887, 0, 0.3198]], "relaxed_in": "r²SCAN+rVV10", "starting_structure": "a measured one from the Crystallography Open Database", "slab": {"atoms": 18, "thickness_A": 13.2, "surface_cell": {"a": 4.47, "b": 8.72, "gamma": 75.2}}}, "values": {"surface_energy_J_per_m2": 0.75, "work_function_eV": 3.1, "tensile_surface_stress_averaged_over_directions_N_per_m": -0.4, "outer_atoms_move_out_from_slab_middle_A": {"Ba": -0.23}}, "ground_state": {"method": "r²SCAN+rVV10", "program": "dft", "energy_above_hull_meV_per_atom": 3, "magnetic_order": "none"}, "notes_on_the_results": {"notes": ["The remaining notes are on the crystal's structure and ground state.", "The ground state's bands, in r²SCAN+rVV10, touch or overlap only slightly, and that functional can close a real gap."]}, "run_times": {"this_property": ["The learned potential PET-OMat, first guess at the structure, which DFT may not use (9 atoms): 8 s on 4 vCPUs (Intel Xeon).", "The learned potential PET-OMat, screening and relaxations of candidate slabs, 4 runs (at most 128 atoms): from 33 s (1 face) to 3.9 min (15 faces) on 16 vCPUs (AMD EPYC), summing to 7.7 min.", "r²SCAN+rVV10 relaxation in a fixed cell, 3 runs (cell with vacuum): from 28 s (18 atoms, 45 k-points, 4 steps) to 81 s (45 atoms, 15 k-points, 8 steps) on 16 vCPUs (AMD EPYC), summing to 3.0 min.", "r²SCAN+rVV10 single point, 4 runs: from 40 s (18 atoms, 91 k-points, cell with vacuum) to 76 s (45 atoms, 32 k-points, cell with vacuum) on 16 vCPUs (AMD EPYC), summing to 3.9 min.", "r²SCAN+rVV10 single point, 2 runs (9 atoms): 2.0 min (840 k-points) and 2.2 min (910 k-points) on 4 vCPUs (Intel Xeon 6975P-C).", "Together these used 4.2 vCPU-hours.", "These runs were for 3 cuts of its faces together."]}}